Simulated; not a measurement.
{"formula": "CdZn3Se4", "space_group": "P-43m", "property": "surface energy and band edges", "of": {"face": "(1 1 0)", "terminations": ["CdZnSe2, with Se at 1.95 Å beneath it as cut", "Se, with 2 Zn at 0.09 Å beneath it as cut"]}, "method": {"name": "r²SCAN on a slab, with HSE06 for the band edges that are marked so", "program": "dft", "known_error": "In our tests on ten faces, ionisation energies were on average 0.4 eV off in HSE06 and 0.8 in r²SCAN, and up to 1.1 and 1.7 too low (MgO), and seven faces' affinities 0.3 and 0.4 eV off on average, and up to 0.9 and 1.2; the surface energy is untested."}, "notes": ["The cut breaks 6.3 Zn–Se (2.47 Å) and 2.1 Cd–Se (2.62 Å) bonds per nm², for the two new faces together.", "The slab's two sides differ, so its energy and stress are their means, and any pair of numbers is in the order of the terminations.", "The slab is bare and stoichiometric. A learned potential (PET-OMat) chose its cut and starting positions, from which r²SCAN relaxed it, with its middle held. A reconstruction may have been missed.", "The remaining notes are on the crystal's structure and ground state.", "The gap in r²SCAN is typically 20 to 30% too narrow, by our tests."], "caution": "The crystal's structure or ground state is in some doubt; see the notes after the results.", "structure": {"cell": {"a": 5.783}, "sites": [["Cd", "1a", 0, 0, 0], ["Zn", "3c", 0, 0.5, 0.5], ["Se", "4e", 0.2615, 0.2615, 0.2615]], "relaxed_in": "r²SCAN", "starting_structure": "a calculated one from the Materials Project", "slab": {"atoms": 40, "thickness_A": 20.4, "surface_cell": {"a": 5.78, "b": 8.18, "gamma": 90.0}}}, "values": {"mean_surface_energy_J_per_m2": 0.39, "ionisation_energy_eV": [5.9, 6.0], "electron_affinity_eV": [4.33, 4.43], "ionisation_energy_hse06_eV": [6.23, 6.34], "electron_affinity_hse06_eV": [4.13, 4.23], "mean_tensile_surface_stress_averaged_over_directions_N_per_m": 0.3, "outer_atoms_move_out_from_slab_middle_A": [{"Cd": -0.45, "Zn": -0.54, "Se": 0.13}, {"Se": 0.19}]}, "ground_state": {"method": "r²SCAN", "program": "dft", "energy_above_hull_meV_per_atom": 14, "magnetic_order": "none"}, "notes_on_the_results": {"notes": ["The remaining notes are on the crystal's structure and ground state.", "Learned potentials relaxed some other structures of this formula and put them higher, and DFT didn't calculate them, so one may still be lower."]}, "run_times": {"this_property": ["The learned potential PET-OMat, first guess at the structure, which DFT may not use (8 atoms): 13 s on 4 vCPUs (Intel Xeon).", "The learned potential PET-OMat, screening and relaxations of candidate slabs, 3 runs (at most 128 atoms): from 30 s (1 face) to 6.4 min (9 faces) on 16 vCPUs, summing to 8.4 min.", "r²SCAN single point, 5 runs (cell with vacuum): from 19 s (40 atoms, 12 k-points) to 44 s (48 atoms, 8 k-points) on 16 vCPUs (AMD EPYC), summing to 2.5 min.", "r²SCAN single point, 9 runs: from 5 s (8 atoms, 72 k-points) to 58 s (24 atoms, 12 k-points, cell with vacuum) on 4 vCPUs (AMD EPYC), summing to 4.0 min.", "r²SCAN relaxation in a fixed cell, 6 runs (cell with vacuum): from 12 s (24 atoms, 9 k-points, 4 steps) to 55 s (48 atoms, 6 k-points, 6 steps) on 16 vCPUs (AMD EPYC), summing to 2.7 min.", "r²SCAN single point with band energies, 3 runs (cell with vacuum): from 29 s (32 atoms, 16 k-points, bands at 20 k-points) to 2.0 min (48 atoms, 8 k-points, bands at 22 k-points) on 16 vCPUs (AMD EPYC), summing to 3.7 min.", "r²SCAN single point with band energies, 2 runs (8 atoms, bands at 1 k-point): 3 s (32 k-points) and 4 s (54 k-points) on 4 vCPUs (AMD EPYC).", "HSE06 single point (8 atoms, 54 k-points): 19 s on 16 vCPUs (Intel Xeon).", "HSE06 single point, 3 runs (cell with vacuum): from 3.8 min (24 atoms, 9 k-points) to 5.9 min (24 atoms, 6 k-points) on 16 vCPUs (AMD EPYC), summing to 15 min.", "Together these used 9.1 vCPU-hours.", "These runs were for 3 cuts of its faces together."]}}